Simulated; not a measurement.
{"formula": "KBiCdCl6", "space_group": "P-31c", "property": "band gap", "method": {"name": "HSE06, without phonons or spin–orbit coupling, but for the values that name the coupling", "program": "dft", "known_error": "In our tests on 56 compounds of Tl, Pb or Bi, HSE06 without spin–orbit coupling missed the measured gap by 0.5 eV on average, and was usually too wide."}, "notes": ["The change that spin–orbit coupling makes to the gap is from HSE06 made self-consistent with it.", "In our tests on 16 gaps under 4 eV, HSE06 with the coupling was 0.2 eV narrower than measured on average, and it can be 1 eV narrower in an ionic crystal."], "values": {"band_gap_eV": 5.01, "gap_type": "indirect", "valence_top_at": "M", "conduction_bottom_at": "Γ", "least_direct_gap_eV": 5.1, "least_direct_gap_at": "Γ", "band_gap_with_spin_orbit_eV": 3.96, "gap_type_with_spin_orbit": "indirect, but nearly direct", "least_direct_gap_with_spin_orbit_eV": 3.99}, "structure": {"cell": {"a": 6.936, "c": 13.066}, "sites": [["K", "2b", 0, 0, 0], ["Bi", "2c", "1/3", "2/3", 0.25], ["Cd", "2d", "2/3", "1/3", 0.25], ["Cl", "12i", 0.0097, 0.3728, 0.6334]], "relaxed_in": "r²SCAN+rVV10", "starting_structure": "a calculated one from the Alexandria database"}, "ground_state": {"method": "r²SCAN+rVV10", "program": "dft", "energy_above_hull_meV_per_atom": 20, "band_gap_eV": 4.45, "band_gap_with_spin_orbit_eV": 3.41, "magnetic_order": "none"}, "run_times": {"this_property": ["HSE06 single point with band energies, 2 runs (18 atoms, 12 k-points): 22 s (bands at 2 k-points) and 34 s (bands at 4 k-points) on 16 vCPUs.", "HSE06+SOC single point with band energies (18 atoms, 12 k-points, bands at 2 k-points): 2.3 min on 32 vCPUs (Intel Xeon).", "Together these used 90 vCPU-minutes."]}}